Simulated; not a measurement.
{"formula": "C5H9AuBr3N", "space_group": "Pnma", "property": "relaxed structure and formation energy", "method": {"name": "r²SCAN+rVV10", "program": "dft", "known_error": "On molecular and organic crystals with hydrogen in our tests, none with a Hubbard U, it put 14 formation energies 0.1 eV per atom below their measured enthalpies, and made volumes 5% too small, on average. Its competing phases and elements may have used any of our builds. Put on one zero, their energies agreed within 0.13 meV per atom in nine of ten, but about one magnetic run in fifty ended in another state."}, "notes": ["The values with spin–orbit coupling rest on a further run, with no atom moved. All the others leave it out.", "The hull is built from a list of measured and predicted phases of these elements, in the same method. Most of those were relaxed by a learned potential and then loosely by DFT, which in a few left the potential's cell as it was.", "In our tests the cohesive energies of 22 transition metals missed by 0.4 eV per atom on average, and a compound carries its elements' errors in proportion.", "The formation energy leaves out zero-point energy, which matters with so much hydrogen.", "The cohesive energy is relative to free atoms, and not to free molecules.", "An organic compound can lie far above the hull and still keep, since its bonds change only over high barriers.", "The groups are judged by their atoms' distances, and leave out bonds to metals.", "A label such as H1 counts that element's sites, in the structure's order.", "The formation energy is relative to N₂ molecules, H₂ molecules, fcc Au, graphite and solid Br₂."], "caution": "Some of these results are doubtful; see the notes after them.", "structure": {"cell": {"a": 9.277, "b": 7.038, "c": 16.295}, "sites": [["N", "4c", 0.1767, 0.25, 0.0547], ["H", "4c", 0.0811, 0.25, 0.2515], ["H", "8d", -0.0834, 0.0746, 0.0557], ["H", "8d", 0.0961, 0.567, 0.8363], ["H", "8d", 0.0453, 0.5564, 0.1144], ["H", "8d", 0.2754, 0.6231, 0.7048], ["Au", "4c", 0.4497, 0.25, 0.944], ["C", "4c", 0.0711, 0.25, 0.1208], ["C", "4c", 0.1575, 0.25, 0.2006], ["C", "4c", 0.2727, 0.25, 0.0099], ["C", "8d", -0.0209, 0.0715, 0.1124], ["Br", "4c", 0.1755, 0.25, 0.6308], ["Br", "4c", 0.0829, 0.25, 0.4249], ["Br", "4c", 0.3121, 0.25, 0.8156]], "relaxed_in": "r²SCAN+rVV10", "before_relaxation": {"source": "a measured one from the Crystallography Open Database", "space_group": "Pnma", "cell": {"a": 9.901, "b": 6.929, "c": 16.558}, "sites": [["N", "4c", 0.2295, 0.25, 0.0809], ["H", "4c", 0.1353, 0.25, 0.2683], ["H", "8d", 0.0013, 0.0707, 0.0806], ["H", "8d", 0.0222, 0.5558, 0.824], ["H", "8d", 0.1071, 0.5439, 0.1357], ["H", "8d", 0.2443, 0.6376, 0.728], ["Au", "4c", 0.4435, 0.25, 0.9427], ["C", "4c", 0.1255, 0.25, 0.1453], ["C", "4c", 0.2001, 0.25, 0.225], ["C", "4c", 0.3086, 0.25, 0.032], ["C", "8d", 0.046, 0.0672, 0.1334], ["Br", "4c", 0.1041, 0.25, 0.6654], ["Br", "4c", 0.1243, 0.25, 0.4576], ["Br", "4c", 0.2579, 0.25, 0.8476]]}}, "values": {"formation_energy_eV_per_atom": -0.122, "energy_above_hull_meV_per_atom": 183, "cohesive_energy_eV_per_atom": 3.94, "band_gap_eV": 1.7, "gap_is_direct": false, "least_direct_gap_eV": 1.72, "density_g_per_cm3": 3.25, "volume_Å3_per_atom": 14.0, "magnetic_order": "none", "formation_energy_with_spin_orbit_eV_per_atom": -0.124, "band_gap_with_spin_orbit_eV": 1.65, "least_direct_gap_with_spin_orbit_eV": 1.67, "covalent_groups_of_non_metals_per_formula_unit": {"C5H9N": 1}, "dimensions_of_bonding": 0, "is_polar": false, "nearest_neighbours_Å": {"H–C": 1.09, "N–C": 1.15, "Au–C": 1.96, "Au–Br": 2.42}, "neighbours": {"N": "2 C at 1.15 and 1.46 Å (172° apart)", "H1, H2, H3, H4 and H5": "1 C at 1.09 Å", "Au": "1 C at 1.96 Å and 3 Br (1 at 2.42, 1 at 2.45 and 1 at 2.47 Å) [AuCBr₃ square]", "C1": "1 N at 1.46 Å and 3 C at 1.53 Å", "C2 and C4": "3 H at 1.09 Å and 1 C at 1.53 Å", "C3": "1 N at 1.15 Å and 1 Au at 1.96 Å (N–C–Au 174°)", "Br1, Br2 and Br3": "1 Au at 2.42 to 2.47 Å"}, "lowest_mixture_of_other_formulas": [{"formula": "NH4AuBr3", "space_group": "Pmc2_1", "share_of_atoms": 0.474, "formation_energy_eV_per_atom": -0.465, "structure_is_from": "Alexandria"}, {"formula": "CH4", "space_group": "I-43m", "share_of_atoms": 0.329, "formation_energy_eV_per_atom": -0.258, "structure_is_from": "the Materials Project"}, {"formula": "C", "share_of_atoms": 0.197}], "energy_above_that_mixture_meV_per_atom": 183}, "measured": ["The calculation began from the structure of COD 4075901 (Schneider et al., Organometallics, 2005, doi:10.1021/om0502739).", "Measured: volume 14.95 Å³/atom (143 K, diffraction)."], "notes_on_the_results": {"notes": ["DFT reaches this structure both by itself and after a learned potential has taken the relaxation's first steps. No distortion of lower symmetry was looked for, except any that an order of spins or orbitals brings, so the crystal may be unstable against one.", "The crystal's relaxation moved far from the starting structure.", "Its volume ends 6% smaller and its cell's a ends 6% shorter than in the measured structure from which it began. The calculation leaves out thermal and zero-point expansion.", "The strongest bonds, judged by their lengths, form separate AuC₅NH₉Br₃ groups, and the shortest contact between those is H–H at 2.61 Å. Between atoms other than H it is Br–Br at 3.27 Å.", "No moments survive from a start with parallel spins.", "The band gap is indirect, from the zone-boundary point k = (0, 0.5, 0.5) to a point near k = (0, 0, 0.36). The least direct gap lies at a point near k = (0, 0, 0.36). Here k is in the reciprocal axes of the conventional cell.", "In our tests on crystals of molecules, so narrow a gap in r²SCAN+rVV10 was typically 25 to 40% narrower than HSE06's."]}, "run_times": {"relaxation_and_ground_state": ["The learned potential PET-MAD, first guess at the structure, which DFT may not use (76 atoms): 25 s on 4 vCPUs (AMD EPYC).", "r²SCAN+rVV10 single point, 3 runs (76 atoms): from 14 s (8 k-points) to 25 s (12 k-points, spin-polarised) on 16 vCPUs, summing to 56 s.", "r²SCAN+rVV10 relaxation, 6 runs (76 atoms): from 16 s (6 k-points, 5 steps) to 68 s (12 k-points, 13 steps) on 16 vCPUs, summing to 4.0 min.", "r²SCAN+rVV10 single point with band energies, 4 runs (76 atoms, 12 k-points): from 17 s (bands at 7 k-points) to 34 s (bands at 39 k-points) on 16 vCPUs (Intel Xeon), summing to 95 s.", "r²SCAN+rVV10+SOC single point with band energies (76 atoms, 8 k-points, bands at 13 k-points): 57 s on 16 vCPUs (Intel Xeon).", "Together these used 2.0 vCPU-hours."]}}